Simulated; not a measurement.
{"formula": "La3Zn8Ga3", "space_group": "C2/m", "property": "optical response and colour of a metal", "method": {"name": "r²SCAN", "program": "dft", "known_error": "In our tests on 21 metals, its reflectance near 633 nm missed the measured one by 4 percentage points in the median, but by 19 to 28 in copper, TiN and AuAl₂, and in an earlier test by 38 in VN."}, "notes": ["The spectrum is that of independent particles, without local fields or spin–orbit coupling. The free electrons' damping isn't calculated, but taken as 0.1 eV. The transitions between bands are smeared by 0.1 eV, and their lifetimes, which would smooth peaks and dips, are left out.", "A reflectance is a flat surface's at normal incidence, and the colour is that of its mirror reflection in daylight. They and ε are means over polarisations. The film is free-standing and has that mean ε, and the sunlight is AM1.5G. The sphere is far smaller than the wavelength, and a value for a range is a mean over photon energy.", "r²SCAN misplaces the f levels of La, so the transitions from or to them are unreliable.", "The lowest plasmon is taken as the first energy at which ε₁ rises through zero with an ε₂ under 2, or under 5 if that zero is sharp. The strongest peak of energy loss can lie far higher. Over 8 eV ε₁ often grazes zero, so the plasmon can be many eV wide, and another zero could have counted. Its energy hasn't been tested against measurement."], "structure": {"cell": {"a": 16.177, "b": 4.448, "c": 9.299, "beta": 125.04}, "sites": [["La", "2a", 0, 0, 0], ["La", "4i", 0.3057, 0, 0.3044], ["Zn", "4i", 0.1429, 0, 0.8693], ["Zn", "4i", 0.1495, 0, 0.4228], ["Zn", "4i", 0.3397, 0, 0.9802], ["Zn", "4i", 0.4988, 0, 0.29], ["Ga", "2c", 0, 0, 0.5], ["Ga", "4i", 0.3435, 0, 0.7137]], "relaxed_in": "r²SCAN", "starting_structure": "a calculated one from the Alexandria database"}, "values": {"unscreened_plasma_energy_of_free_electrons_eV": 3.34, "least_unscreened_plasma_energy_over_polarisations_eV": 2.62, "polarisation_of_plasmon_and_onset": "in the direction in which the crystal conducts best", "lowest_plasmon_eV": 13.06, "interband_onset_eV": null, "reflectance_percent": {"450 nm": 61, "550 nm": 63, "633 nm": 64, "650 nm": 64}, "permittivity_at_633_nm": {"ε1": -8.3, "ε2": 27}, "interband_ε2": {"0.5 eV": 67, "0.75 eV": 53, "1 eV": 48, "1.25 eV": 41, "1.5 eV": 38, "2 eV": 26, "3 eV": 12, "5 eV": 7.8}, "plasmonic_quality_−ε1/ε2_at_633_nm": 0.31, "colour_CIELAB": {"L*": 84, "a*": 0, "b*": 2, "C*": 2}, "sunlight_absorbed_by_an_opaque_piece_percent": 36, "daylight_through_a_10_nm_film_percent": 19, "width_of_hyperbolic_range_eV": 0.0, "absorption_of_a_small_sphere_in_water_um2_per_um3": {"400 to 700 nm": 15, "700 to 1350 nm": 3.8}, "mean_interband_ε2_from_800_to_2500_nm": 48}, "ground_state": {"method": "r²SCAN", "program": "dft", "energy_above_hull_meV_per_atom": 63, "magnetic_order": "none"}, "notes_on_the_results": {"notes": ["The free electrons' plasma energy is 3.34 eV (3.8 along b, 3.5 at 7° from c and 2.6 nearly perpendicular to the bc plane). The plasmon is given for light polarised in the direction in which the crystal conducts best. With the transitions between bands, the lowest plasmon lies at 13.06 eV, where that polarisation's ε₁ rises through zero and ε₂, with the free electrons' part, is 0.39.", "For light polarised in the direction in which the crystal conducts best, the ε₂ of the transitions between bands is already over 1 at 0.3 eV, the lowest energy that is looked at, so no onset is given. A clear window, in which it stays under 1 just above the plasmon, is looked for only where the plasmon lies under 5 eV.", "At 633 nm, depending on the polarisation, the reflectance runs from 62 to 67%, a contrast of 5 points.", "The absorption of a small sphere of it in water has no strong, clear peak between 0.5 and 5 eV, but rises to 70 μm² per μm³ by 5 eV. The sphere's plasmon needs ε₁ near −3.5 and a small ε₂.", "From 0.42 eV to 1.42 eV, ε₁ is negative for one polarisation and positive for another. But to count as hyperbolic it has to be larger in size than ε₂ in both, and no such range is 0.05 eV wide. Within that stretch it comes nearest at 0.56 eV, where ε is −36 + 76i along b and 20 + 61i nearly perpendicular to the bc plane."]}, "run_times": {"this_property": ["r²SCAN single point with independent-particle optics (14 atoms, 240 k-points, 120-point k-mesh for the optics, 200 bands, k·p interpolation between the k-points): 74 s on 16 vCPUs (AMD EPYC)."]}}